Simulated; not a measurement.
{"material": "AlN with B on 16.7% of the cation sites, as a (0001) film at -2% biaxial strain", "series": ["AlN with 8 X on cation sites, in a cell of 48 formula units, as a film at -2% strain: the element X changes", "AlN with n B on cation sites, in a cell of 48 formula units, as a film at -2% strain: the number n changes", "AlN with 8 B on cation sites, in a cell of 48 formula units, as a film: the strain changes", "Wurtzites with 8 B on cation sites, in a cell of 48 formula units, as a film at -2% strain: the host changes"], "method": "Plane-wave PAW DFT in our DFT code, with static nuclei, in a neutral periodic cell of 48 formula units, Al40B8N48. Structures were searched with the learned potential PET-MAD, which also proposed the steps, and relaxed on r²SCAN+rVV10's forces at the k-point (¼, ¼, ¼). Values in r²SCAN, PBEsol and LDA are each relaxed again in that functional, on its own lattice, and HSE06's are single points on the r²SCAN+rVV10 structures. Energies, gaps and charges are taken on four k-points that include Γ, after a search for lower electronic states, which also tries spin in the main method, and in the others if the gap is narrow. A gap is between the last filled and the first empty level there, a defect's included. The smooth cutoff is centred at 570 eV, or 510 eV in HSE06. The film is a bulk cell with no surfaces, whose plane is held at this strain from the same composition's stress-free wurtzite phase (positive is tensile). Its height is free. The cations are in one fixed quasi-random arrangement. Coordinations are Hoppe's effective ones, with their weighted bond lengths. The layered structure is the wurtzite's own cell, relaxed with each column's mean buckling held at zero, so it needn't be a minimum. Two cells' levels are lined up by the mean electrostatic potential at their N atoms. There is no vibrational, surface or interface energy.", "known_errors": ["The checks against measurements give mean differences, for r²SCAN+rVV10 unless another method is named. Our marks were set beforehand. A value's is in brackets, and changes between compositions or stresses have to be within 50% of their size, with 80% going the right way.", "The lattice constant a, against AlScN and GaScN films: 0.8% off on 13 values (mark 1%); the changes are 31% off; 9 of 9 go the right way. This met our marks.", "The ratio c/a, against AlScN, AlBN, GaScN and ZnMgO films: 0.9% off on 20 values (mark 1.5%); the changes are 33% off; 12 of 12 go the right way. This met our marks.", "The HSE06 gap, against AlScN, AlBN, AlYN and ZnMgO films: 12% off on 13 values (mark 10%); the changes are 39% off; 7 of 8 go the right way. This missed our marks.", "The dopant's share past which rock salt is lower than wurtzite, against where it first appears in films: 33% off on 4 values (mark 25%). This missed our marks. It's 49% against 35 to 40% in AlScN, 37% against 58% in ZnMgO, and 19% against 30% in AlCrN.", "Other dopants weren't checked, nor the effects of vacancies or strain.", "VASP's r²SCAN+rVV10 differs by 1% on 7 energies (of 339 meV per formula unit on average).", "In undoped crystals, on 33 energies (of 350 meV per formula unit on average), the differences from the RPA are 3% for r²SCAN+rVV10, 5% for r²SCAN, 9% for PBEsol, 6% for LDA and 4% for HSE06.", "A doped cell's stress-free phases are searched twice, the second time harder. So a lower form may remain.", "Another quasi-random arrangement of the dopants changed 36 energies between phases by 5% on average, and 27 meV per formula unit at most."], "energy_over_the_wurtzite_phase_meV_per_formula_unit": {"layered hexagonal (held flat)": {"r²SCAN+rVV10": 440.0, "r²SCAN": 427.6, "PBEsol": 431.7, "LDA": 453.5, "HSE06": 433.5, "methods_agree_on_the_sign": "yes"}}, "lowest_of_these": {"r²SCAN+rVV10": "wurtzite", "r²SCAN": "wurtzite", "PBEsol": "wurtzite", "LDA": "wurtzite", "HSE06": "wurtzite"}, "changes": {"from": "AlN with B on 16.7% of the cation sites, as a (0001) film at 0% biaxial strain", "the layered hexagonal (held flat) phase's energy over the wurtzite phase's, in meV per formula unit": {"r²SCAN+rVV10": 75.7, "r²SCAN": 68.7, "PBEsol": 80.0, "LDA": 86.9, "HSE06": 72.6, "methods_agree_on_the_sign": "yes"}, "the wurtzite phase's gap, in eV": {"r²SCAN+rVV10": 0.24, "r²SCAN": -0.27, "PBEsol": 0.25, "LDA": 0.16, "HSE06": 0.22, "methods_agree_on_the_sign": "no"}, "the wurtzite phase's last filled and first empty levels, in eV": {"HSE06": [-0.11, 0.11]}}, "phases": {"wurtzite": {"search": "PET-MAD relaxed 17 starts, of which 17 kept this phase, and r²SCAN+rVV10 refined 1.", "r²SCAN+rVV10": {"a_A": 2.958, "c_A": 4.902, "c_over_a": 1.657, "mean_u": 0.3771, "least_and_most_buckling_of_a_column_A": [0.5, 0.78], "volume_per_cation_site_A3": 18.57, "by_element": {"Al": {"coordination": 4.0, "bond_A": 1.858, "bader_charge_e": 2.5}, "B": {"coordination": 3.8, "bond_A": 1.626, "bader_charge_e": 2.21}, "N": {"coordination": 3.6, "bond_A": 1.794, "bader_charge_e": -2.45}}, "mean_stress_in_the_plane_GPa": -11.2}, "r²SCAN": {"a_A": 2.961, "c_A": 4.921}, "PBEsol": {"a_A": 2.964, "c_A": 4.908}, "LDA": {"a_A": 2.942, "c_A": 4.87}, "gap_eV": {"r²SCAN+rVV10": 5.23, "r²SCAN": 4.73, "PBEsol": 4.48, "LDA": 4.64, "HSE06": 5.98}}, "layered hexagonal (held flat)": {"r²SCAN+rVV10": {"a_A": 2.958, "c_A": 5.085, "c_over_a": 1.719, "mean_u": 0.5, "least_and_most_buckling_of_a_column_A": [0.0, 0.0], "volume_per_cation_site_A3": 19.26, "by_element": {"Al": {"coordination": 3.5, "bond_A": 1.808, "bader_charge_e": 2.51}, "B": {"coordination": 3.0, "bond_A": 1.469, "bader_charge_e": 2.3}, "N": {"coordination": 2.8, "bond_A": 1.691, "bader_charge_e": -2.47}}, "mean_stress_in_the_plane_GPa": -24.7}, "r²SCAN": {"a_A": 2.961, "c_A": 5.138}, "PBEsol": {"a_A": 2.964, "c_A": 5.064}, "LDA": {"a_A": 2.942, "c_A": 5.001}, "gap_eV": {"r²SCAN+rVV10": 3.72, "r²SCAN": 3.68, "PBEsol": 3.12, "LDA": 3.33, "HSE06": 4.45}, "last_filled_and_first_empty_levels'_shifts_from_the_wurtzite_phase_eV": {"HSE06": [0.89, -0.65]}}}, "r²SCAN+rVV10_structure_of_the_wurtzite_phase": {"cell_A": [[8.874, 0.0, 0.0], [0.0, 10.246, 0.0], [0.0, 0.0, 9.803]], "fractional_positions": {"Al": "0.9983 0.9980 0.0014; 0.1683 0.2523 0.0009; 0.9984 0.1717 0.2508; 0.1702 0.4235 0.2527; 0.0049 0.9995 0.5015; 0.1727 0.2499 0.5020; 0.9998 0.1661 0.7518; 0.1752 0.4245 0.7458; 0.9950 0.4985 0.0059; 0.1754 0.7463 0.9990; 0.9969 0.6644 0.2514; 0.1750 0.9114 0.2571; 0.0035 0.5018 0.4964; 0.1799 0.7431 0.5005; 0.0026 0.6661 0.7520; 0.1752 0.9101 0.7443; 0.3391 0.0000 0.0006; 0.4997 0.2503 0.9943; 0.3361 0.1641 0.2550; 0.5000 0.4280 0.2519; 0.4931 0.2542 0.5054; 0.3342 0.1699 0.7457; 0.3385 0.5053 0.9893; 0.5016 0.7487 0.0040; 0.5004 0.9093 0.2502; 0.4922 0.7445 0.4935; 0.4970 0.9131 0.7496; 0.8302 0.2487 0.0062; 0.6634 0.1728 0.2450; 0.6575 0.0032 0.5004; 0.8313 0.2528 0.4954; 0.6619 0.1696 0.7551; 0.8268 0.4157 0.7497; 0.6663 0.4994 0.0051; 0.8242 0.7520 0.0065; 0.8259 0.9157 0.2474; 0.6592 0.5006 0.4940; 0.8296 0.7515 0.4969; 0.6557 0.6605 0.7507; 0.8262 0.9171 0.7556", "B": "0.3353 0.9981 0.5017; 0.4992 0.4246 0.7436; 0.3400 0.6568 0.2506; 0.3373 0.5017 0.4856; 0.3415 0.6618 0.7448; 0.6649 0.0001 0.0015; 0.8328 0.4231 0.2551; 0.6675 0.6600 0.2560", "N": "0.0021 0.9958 0.1926; 0.1705 0.2535 0.1919; 0.0023 0.1692 0.4393; 0.1889 0.4254 0.4462; 0.0005 0.9941 0.6920; 0.1656 0.2538 0.6893; 0.9991 0.1669 0.9426; 0.1662 0.4211 0.9384; 0.9830 0.4913 0.1994; 0.1889 0.7371 0.1954; 0.0031 0.6726 0.4397; 0.1878 0.9204 0.4498; 0.9963 0.4993 0.6858; 0.1888 0.7333 0.6924; 0.9971 0.6702 0.9453; 0.1699 0.9150 0.9361; 0.3361 0.9978 0.1873; 0.4956 0.2602 0.1852; 0.3350 0.1472 0.4477; 0.4778 0.4242 0.4410; 0.3364 0.0022 0.6702; 0.4978 0.2734 0.6962; 0.3323 0.1653 0.9344; 0.5031 0.4172 0.9186; 0.3349 0.5187 0.1843; 0.5011 0.7284 0.2016; 0.3350 0.6446 0.4223; 0.4810 0.9209 0.4433; 0.3523 0.5105 0.6886; 0.4824 0.7409 0.6878; 0.3396 0.6698 0.9142; 0.5182 0.9226 0.9453; 0.6632 0.0025 0.1714; 0.8306 0.2725 0.1972; 0.6599 0.1712 0.4353; 0.8327 0.4204 0.4212; 0.6612 0.0023 0.6877; 0.8309 0.2484 0.6861; 0.6662 0.1485 0.9480; 0.8300 0.4141 0.9379; 0.6823 0.5082 0.2031; 0.8113 0.7406 0.1980; 0.6644 0.6677 0.4207; 0.8294 0.9214 0.4370; 0.6491 0.4912 0.6870; 0.8273 0.7475 0.6886; 0.6652 0.6642 0.9381; 0.8140 0.9251 0.9492"}}, "run_times": ["one phase's search with PET-MAD, and its r²SCAN+rVV10 relaxations in our DFT code (96 atoms): 140 s on 4 vCPUs (AMD EPYC).", "one phase's search with PET-MAD, and its r²SCAN+rVV10 relaxations in our DFT code (96 atoms): 214 s on 8 vCPUs (AMD EPYC).", "one phase's r²SCAN+rVV10 relaxations in our DFT code as a clamped film, with starts and steps from PET-MAD (96 atoms): 184 s on 4 vCPUs (Intel Xeon).", "one route's r²SCAN+rVV10 relaxations and elastic bands in our DFT code, with starts and steps from PET-MAD (96 atoms): 1,132 s on 8 vCPUs (AMD EPYC).", "r²SCAN+rVV10 single points in our DFT code, with a search for lower electronic states and Bader charges (96 atoms): 161 s on 16 vCPUs (AMD EPYC).", "the phases, bands and saddle relaxed again in r²SCAN, in our DFT code, with steps from PET-MAD (96 atoms): 608 s on 8 vCPUs (AMD EPYC).", "r²SCAN single points in our DFT code, with a search for lower electronic states (96 atoms): 35 s on 16 vCPUs (AMD EPYC).", "the phases, bands and saddle relaxed again in PBEsol, in our DFT code, with steps from PET-MAD (96 atoms): 454 s on 8 vCPUs (AMD EPYC).", "PBEsol single points in our DFT code, with a search for lower electronic states (96 atoms): 25 s on 16 vCPUs (AMD EPYC).", "the phases, bands and saddle relaxed again in LDA, in our DFT code, with steps from PET-MAD (96 atoms): 501 s on 8 vCPUs (AMD EPYC).", "LDA single points in our DFT code, with a search for lower electronic states (96 atoms): 30 s on 16 vCPUs (AMD EPYC).", "HSE06 single points in our DFT code, with a search for lower electronic states (96 atoms): 23 s on one H200."]}